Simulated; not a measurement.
{"formula": "LiAgMgCl4", "space_group": "Imma", "property": "effective masses", "method": {"name": "r²SCAN without spin–orbit coupling or phonons, as the bare bands' conductivity masses, averaged over each edge's carriers at 300 K", "program": "The DFT code and BoltzTraP2 26.3.1", "known_error": "In our tests against HSE06 with spin–orbit coupling, r²SCAN's mean masses were 8% off for the electrons of 12 semiconductors and 13% off for the holes of nine, which were mostly too light."}, "notes": ["A carrier's mass is the harmonic mean over directions.", "The distance to the next band is the least at one k-point, among the states within 0.1 eV of the edge.", "The remaining notes are on the crystal's structure and ground state.", "r²SCAN puts Cu's and Ag's filled d levels too high, so such a compound's gap is typically 1 to 2 eV too narrow, and can close."], "structure": {"cell": {"a": 7.432, "b": 7.604, "c": 10.914}, "sites": [["Li", "4c", 0.25, 0.25, 0.25], ["Ag", "4e", 0, 0.25, 0.6459], ["Mg", "4a", 0, 0, 0], ["Cl", "8h", 0, 0.0265, 0.2261], ["Cl", "8i", 0.2281, 0.25, 0.0041]], "relaxed_in": "r²SCAN", "starting_structure": "a calculated one from the Alexandria database"}, "values": {"electron_mass_mₑ": 0.41, "electron_masses_by_direction_mₑ": {"along c": 0.4, "along a": 0.41, "along b": 0.42}, "electron_density_of_states_mass_mₑ": 0.4, "effective_density_of_conduction_states_at_300_K_per_cm3": 6.3e+18, "conduction_bottom_at": "Γ", "distance_to_the_next_conduction_band_eV": 1.2, "hole_mass_mₑ": 2.1, "hole_masses_by_direction_mₑ": {"along b": 0.99, "along c": 3.0, "along a": 9.8}, "hole_density_of_states_mass_mₑ": 3.1, "effective_density_of_valence_states_at_300_K_per_cm3": 1.3e+20, "valence_top_at": "Γ", "distance_to_the_next_valence_band_eV": 0.03}, "ground_state": {"method": "r²SCAN", "program": "dft", "energy_above_hull_meV_per_atom": 14, "magnetic_order": "none"}, "run_times": {"this_property": ["r²SCAN single point with band energies (14 atoms, 3×3×3 k-mesh, bands at 40 k-points): 32 s on 4 vCPUs (Intel Xeon).", "r²SCAN single point with band energies, 4 runs (14 atoms, 3×3×3 k-mesh): from 10 s (bands at 215 k-points) to 22 s (bands at 320 k-points) on 16 vCPUs (Intel Xeon), summing to 65 s.", "BoltzTraP2, band interpolation and Boltzmann transport (14 atoms, 7 bands, 477 irreducible k-points): 6 s on 4 vCPUs (AMD EPYC).", "Together these used 20 vCPU-minutes."]}}